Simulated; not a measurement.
{"property": "formation energy and charge levels of a defect in a 2D semiconductor or insulator", "host": "monolayer GeSe (puckered)", "formula": "GeSe", "defect": "Cu on a site of Ge", "symbol": "Cu_Ge", "series": ["Atoms on a site of Ge, in monolayer GeSe, with what is put in changing", "Monolayers with Cu on the site of a cation, with the host changing"], "method": "Plane-wave PAW DFT in our DFT code, on a free-standing monolayer that repeats only in its plane, with no symmetry and no vibrations. r²SCAN+rVV10 made 63 rough relaxations in a cell of 48 sites at one k-point, from different sites, remade bonds, random moves and net spins, and from the lowest neutral shapes among 120 relaxations in a learned potential. The search had no starts from the learned potential PET-MAD. In 3,051 other cases its starts gave a neutral form over 0.1 eV (4% of a typical gap) below the other first starts' in 1.0%, and such a form of another defect in 2.4%. That test covered only neutral states. r²SCAN+rVV10 relaxed the lowest few at each charge in the main cell of 100 sites at Γ, and HSE06, which has no dispersion here, relaxed the lowest few of those, and each charge's shape at the next. r²SCAN+rVV10 also tried HSE06's lowest. rev-vdW-DF2 relaxed only r²SCAN+rVV10's lowest, or failing that HSE06's. Each of these three functionals has its own lattice, which is held. Forces were brought under 0.025 eV/Å. The charges from −2 to +2 were tried. The screened hybrid is a single point on HSE06's structure. It is r²SCAN with a share of exact exchange that follows the sheet's calculated screening, from 8% at short range to 100% at long range. Spin–orbit coupling is only in the values that name it, which are single points with any moment along the normal. Each listed charge's lowest state in the main cell was tested by our DFT code's search for lower electronic states. A charged cell is corrected to a lone defect by our own form of the dielectric-slab correction (after Komsa and others, Phys. Rev. X 4, 031044), with r²SCAN+rVV10's static polarisabilities and the far atoms' potentials.", "lab_check_and_known_error": "This kind missed its lab check for levels, sites and ionisation energies, and passed it for the type of doping. The levels were measured by tunnelling in Mo and W dichalcogenides on substrates, while these sheets are free, and are themselves uncertain by 0.1 to 0.35 eV. With spin–orbit shifts added, HSE06's one-electron levels missed 21 measured depths by 0.30 eV on average (14% of the gap, against a mark of 10%), mostly by being shallower, and ordered 87% of clearly different pairs rightly. Its charge transition levels missed 12 by 0.29 eV (15%), the screened hybrid's by 0.27 (14%), and both ordered only 55% rightly. HSE06 had the measured type of doping in 24 of 26 cases, and the site, shape or spin in 10 of 14, some of them measured on thicker crystals, and two hosts' ionisation energies missed by 3% on average. Before doubtful measurements were set aside those were 25 of 29, 10 of 15 and, for three hosts, 6%. No formation energy was checked against a measurement. In r²SCAN+rVV10, and mostly in Mo and W dichalcogenides, a cell about twice as large moved formation energies and levels by 0.02 eV on average (under 1% of the mean energy or gap), though a shallow carrier's can move by 0.2. In that functional VASP repeated 49 formation energies to 0.02 eV on average (0.7% of their mean size), and 99 levels to under 0.01 eV (0.3% of the gap). In 59 cases from across this kind, a search with three times the starts found an HSE06 state that was over 0.1 eV lower (4% of a typical gap) at 10 of 195 charges, by up to 0.85 eV, though at none in a Mo or W dichalcogenide.", "definitions": "A defect counts as named while its guests stay near their sites and no other atom leaves its own by most of a bond. Other defects of the same atoms, such as swaps, weren't searched in full. Charge transition levels are thermodynamic, between the lowest shapes and spins found at each charge, and include the weakly screened energy of charging a sheet in vacuum. Of the band gaps, only the screened hybrid's and G₀W₀'s have that energy too, so a level just beyond another method's edge (a negative depth) can be inside a free sheet's gap. The screened hybrid's depths can be a few tenths of an eV too large, as its gap is mostly wider than G₀W₀'s and lacks spin–orbit coupling. A substrate or a dielectric would narrow the gap, and make donors and acceptors shallower. A carrier spreads over the cell if its mean weight on the outer half of the atoms is over 60% of that on all. A charge that is only such a carrier isn't counted, and a method that doesn't hold a charge has no value for its levels. A defect that is positive at mid-gap acts as a donor, and one that is negative as an acceptor, while a neutral one may still be a deep trap. There two charges are given where a level lies within 0.1 eV, and a neutral defect's spread carrier counts as given up. The screening length is 2π times the in-plane polarisability. One-electron levels are Kohn–Sham eigenvalues above that method's valence band, aligned by the far atoms with no charge correction. They're among the ten bands on either side of the last filled one, less those that spread over the cell. Without spin or spin–orbit coupling each holds two electrons. HSE06's solid reservoirs have r²SCAN+rVV10's cells, which are scaled to its own minimum unless they hold layers, chains or molecules. In a limit that is rich in one of the host's elements, the monolayer sets the other's, and no further compound is considered. A method in which the monolayer is unstable against its elements has no such limits. Heights count from the bent sheet, and nearest atoms are in Å from the defect's middle, with z along the normal. Moments are Hirshfeld's. A small v is a vacancy.", "notes": ["At the charge +2, r²SCAN+rVV10 didn't hold a further hole at the defect.", "At the charge +1, HSE06 didn't hold a further hole at the defect.", "At the charge -2, r²SCAN+rVV10 didn't hold a further electron at the defect."], "host_values": {"lattice_constants_Å": {"HSE06": [3.798, 4.605], "r²SCAN+rVV10": [3.765, 4.633], "rev-vdW-DF2": [3.96, 4.285]}, "bonds_in_HSE06_Å": {"Ge–Se": [2.52, 2.57]}, "band_gap_eV": {"HSE06": 1.91, "screened hybrid": 2.65, "r²SCAN+rVV10": 1.61, "rev-vdW-DF2": 1.19, "r²SCAN+rVV10 with spin–orbit coupling": 1.57, "G₀W₀ from r²SCAN, on HSE06's structure": 2.65}, "valence_band_from_the_vacuum_eV": {"HSE06": -5.12, "screened hybrid": -5.51, "r²SCAN+rVV10": -4.99, "rev-vdW-DF2": -4.71, "r²SCAN+rVV10 with spin–orbit coupling": -4.97}, "static_screening_length_in_r²SCAN+rVV10_Å": 46.0, "carriers_trapped_by_the_perfect_sheet": {"about": "In the same cells and methods, the sheet with no defect was searched for a pair of holes or of electrons that traps itself, from joined atoms and broken bonds, and in HSE06 for a single carrier, from a few distortions. A positive depth means that they are lower trapped than in the band, and a negative one that the state is metastable. No barrier to trapping was calculated, and none of this was checked against a measurement.", "states": [{"carriers": "an electron", "structure_in_HSE06": "No bond is made or broken. The largest moment is 0.23 μB, on Ge.", "transition": "(0/-1)", "below_the_conduction_band_eV": {"HSE06": -0.34, "screened hybrid": 0.04}}, {"carriers": "two electrons", "structure_in_HSE06": "Of the host's atoms, these have drawn together: Ge–Ge from 3.94 to 2.61 Å, Ge–Se from 3.45 to 2.61 Å and Ge–Se from 3.45 to 2.74 Å. Of the host's atoms, these have drawn apart: Ge–Se from 2.57 to 3.12 Å, Ge–Se from 2.57 to 3.16 Å and Ge–Se from 2.57 to 3.47 Å. The sheet bends by 0.3 Å across the cell.", "transition": "(0/-2)", "below_the_conduction_band_eV": {"HSE06": -0.17, "screened hybrid": 0.22, "r²SCAN+rVV10": -0.33}}]}, "formation_energy_eV_per_formula_unit": {"HSE06": -0.36, "r²SCAN+rVV10": -0.17, "rev-vdW-DF2": -0.29}}, "formation_energy_when_neutral_eV": {"caution": "Some of these results are doubtful; see the notes after them.", "from fcc Cu and diamond-structure Ge": {"HSE06": 0.38, "r²SCAN+rVV10": 0.49, "rev-vdW-DF2": 0.56}, "on the two limits": "They are lower bounds, since a guest's own compounds with the host's elements may form first, which can raise them by several eV.", "Ge-rich, with Cu from fcc Cu": {"HSE06": 0.38, "r²SCAN+rVV10": 0.49, "rev-vdW-DF2": 0.56}, "Se-rich, with Cu from fcc Cu": {"HSE06": 0.02, "r²SCAN+rVV10": 0.32, "rev-vdW-DF2": 0.27}, "notes_on_the_results": {"caution": ["In rev-vdW-DF2 a carrier spreads over the cell, unlike in HSE06."]}}, "charge_with_the_Fermi_level_at_mid_gap": {"HSE06": "-1", "screened hybrid": "-1", "r²SCAN+rVV10": "-1", "rev-vdW-DF2": "-1"}, "charges_stable_within_the_gap": {"HSE06": [0, -1], "screened hybrid": [0, -1]}, "charge_transition_levels": [{"transition": "(0/-1)", "caution": "Some of these results are doubtful; see the notes after them.", "from_the_vacuum_eV": {"HSE06": -4.64, "screened hybrid": -4.67, "r²SCAN+rVV10": -4.49, "rev-vdW-DF2": -4.38, "r²SCAN+rVV10 with spin–orbit coupling": -4.49}, "above_the_valence_band_eV": {"HSE06": 0.48, "screened hybrid": 0.85, "r²SCAN+rVV10": 0.49, "rev-vdW-DF2": 0.33, "r²SCAN+rVV10 with spin–orbit coupling": 0.48}, "below_the_conduction_band_eV": {"HSE06": 1.43, "screened hybrid": 1.81, "r²SCAN+rVV10": 1.11, "rev-vdW-DF2": 0.86, "r²SCAN+rVV10 with spin–orbit coupling": 1.09}, "notes_on_the_results": {"caution": ["The defect overlaps its images, so this value depends on the cell's size. In r²SCAN+rVV10 it moves by -0.13 eV from Γ to the zone's boundary. In rev-vdW-DF2 a carrier spreads over the cell, unlike in HSE06."]}}], "agreement_of_the_methods": "HSE06, r²SCAN+rVV10 and rev-vdW-DF2 agree on the sign of the formation energy from the elements, and span 0.18 eV, or 32% of the largest. HSE06, screened hybrid, r²SCAN+rVV10 and rev-vdW-DF2 agree on its charge at mid-gap. From the vacuum, the 4 functionals' (0/-1) levels span 0.29 eV, or 15% of HSE06's gap.", "states": [{"charge": 0, "method": "HSE06", "net_spin_μB": 1, "structure": "One Cu lies 0.65 Å inwards and 0.66 Å sideways from a site of Ge, with 3 Se at 2.37 Å. The sheet bends by 0.2 Å across the cell.", "largest_moments_μB": ["Cu 0.08", "Se 0.07", "Se 0.05"], "Bader_charges_e": ["Cu +0.38"], "one_electron_levels_in_the_gap_eV": {"HSE06": ["0.30: down, empty, 61% on Se, 32% on Ge, 7% on Cu"], "r²SCAN+rVV10 with spin–orbit coupling": ["0.22: empty"]}, "nearest_atoms": ["Cu 0.00 0.00 0.53", "Se 0.00 1.40 -1.36", "Se 1.98 -1.17 1.10", "Se -1.98 -1.17 1.09", "Ge 1.94 -1.66 -1.37", "Ge -1.94 -1.66 -1.37", "Se -1.89 3.50 1.13", "Se 1.89 3.50 1.14", "Ge -3.77 0.60 1.15", "Ge 3.77 0.60 1.15", "Se 0.00 -3.39 -1.33", "Ge 0.00 -3.86 1.12"]}, {"charge": -1, "method": "HSE06", "net_spin_μB": 0, "structure": "One Cu lies 0.76 Å inwards and 0.63 Å sideways from a site of Ge, with 3 Se at 2.35 and 2.40 (×2) Å.", "Bader_charges_e": ["Cu +0.35"], "one_electron_levels_in_the_gap_eV": {"HSE06": [], "r²SCAN+rVV10 with spin–orbit coupling": ["0.17 (×2): filled"]}, "charge_correction_eV": 0.6, "nearest_atoms": ["Cu 0.00 0.00 0.46", "Se 0.00 1.29 -1.51", "Se 1.96 -1.17 1.22", "Se -1.96 -1.17 1.22", "Ge -1.93 -1.66 -1.22", "Ge 1.93 -1.66 -1.22", "Se -1.88 3.44 1.03", "Se 1.88 3.44 1.03", "Ge 3.77 0.57 1.21", "Ge -3.77 0.57 1.21", "Se 0.00 -3.40 -1.20"]}], "lowest_neutral_shapes_of_the_search": [{"method": "r²SCAN+rVV10, roughly, in the small cell", "above_the_lowest_eV": 0.0, "net_spin_μB": 1, "structure": "One Cu lies 0.66 Å inwards and 0.67 Å sideways from a site of Ge, with 3 Se at 2.32 (×2) and 2.34 Å."}, {"method": "r²SCAN+rVV10, roughly, in the small cell", "above_the_lowest_eV": 0.0, "net_spin_μB": 1, "structure": "One Cu lies 0.80 Å inwards and 0.61 Å sideways from a site of Ge, with 3 Se at 2.31, 2.33 and 2.37 Å and 1 Ge at 2.95 Å."}], "run_times": ["r²SCAN+rVV10 single point in our DFT code (48 atoms): 20 s on 4 vCPUs (AMD EPYC).", "r²SCAN+rVV10 rough relaxations of the search, up to eight in turn, in our DFT code, 15 runs (48 atoms): 110 to 1,677 s each on 4 vCPUs (AMD EPYC 9755).", "relaxations with a learned potential, and not DFT (48 atoms): 10 s on one shared H100.", "r²SCAN+rVV10 single point in our DFT code, 4 runs (100 atoms): 39 to 186 s each on 16 vCPUs (AMD EPYC, AMD EPYC 9755, Intel Xeon 6975P-C).", "r²SCAN+rVV10 relaxation in our DFT code, 9 runs (100 atoms): 168 to 776 s each on 16 vCPUs (AMD EPYC 9755, Intel Xeon 6975P-C, Intel Xeon Platinum 8488C).", "HSE06 single point in our DFT code (100 atoms): 10 s on one H200.", "HSE06 relaxation in our DFT code, 4 runs (100 atoms): 15 to 18 s each on one H100.", "HSE06 search for a lower electronic state in our DFT code, 2 runs (100 atoms): 36 to 44 s each on one H100.", "r²SCAN+rVV10 search for a lower electronic state in our DFT code, 2 runs (100 atoms): 388 to 399 s each on 16 vCPUs (AMD EPYC 9755).", "screened hybrid single point in our DFT code (100 atoms): 30 s on one H200.", "screened hybrid single point with a search for a lower electronic state in our DFT code, 2 runs (100 atoms): 52 to 115 s each on one H100.", "rev-vdW-DF2 single point in our DFT code (100 atoms): 35 s on 16 vCPUs (AMD EPYC).", "rev-vdW-DF2 relaxation with a search for a lower electronic state in our DFT code, 2 runs (100 atoms): 112 to 337 s each on 16 vCPUs (AMD EPYC 9755).", "r²SCAN+rVV10 spin–orbit single point in our DFT code (100 atoms): 13 s on one H200.", "r²SCAN+rVV10 spin–orbit single point with a search for a lower electronic state in our DFT code, 2 runs (100 atoms): 22 to 38 s each on one H100."]}